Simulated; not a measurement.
{"formula": "CsAgCl2", "space_group": "Cmcm", "property": "point defect", "of": {"defect": "Cd on Ag's site"}, "method": {"name": "HSE06 supercell at one k-point, with the atoms held where r²SCAN+rVV10 left them after a search in PBEsol, and corrected for its size", "program": "VASP 6.6.1, with our DFT code for the band gap and the permittivities, and pydefect 0.10.1 for the correction"}, "notes": ["Charges from +1 to −1 were calculated, in a supercell of 48 atoms whose images lie 11.2 Å apart. There, at one mean-value k-point, away from Γ, VASP relaxed twelve defect structures with PBEsol, and then, with r²SCAN+rVV10, the best at each charge that the defect held. A relaxation stops, often at its first step in the second functional, once it is predicted to gain under 4 meV more in the first or 8 meV in the second, and that gain is counted. One that runs out of steps may have up to 50 meV left. The size correction (after Kumagai and Oba) uses a static permittivity of 6.0 to 9.3 by axis.", "Only the nearest neighbours are listed, so longer bonds may be left out.", "The remaining notes are on the crystal's structure and ground state.", "r²SCAN+rVV10 puts Cu's and Ag's filled d levels too high, so such a compound's gap is typically 1 to 2 eV too narrow, and can close."], "caution": "Some of these results are doubtful; see the notes after them.", "values": {"host_band_gap_eV": 3.79, "stable_charges": null, "transition_levels": [{"charges": "+1/-1", "above_valence_band_eV": null, "below_conduction_band_eV": null}]}, "structure": {"cell": {"a": 4.348, "b": 19.109, "c": 5.576}, "sites": [["Cs", "4c", 0, 0.0838, 0.25], ["Ag", "4c", 0, 0.3007, 0.25], ["Cl", "4c", 0, 0.4325, 0.25], ["Cl", "4c", 0, 0.724, 0.25]], "relaxed_in": "r²SCAN+rVV10", "starting_structure": "a measured one from the Crystallography Open Database"}, "ground_state": {"method": "r²SCAN+rVV10", "program": "our DFT code", "energy_above_hull_meV_per_atom": 0, "magnetic_order": "none"}, "notes_on_the_results": {"notes": ["VASP then ran HSE06 on four of the defect's structures and on the perfect cell, with the atoms held. Those are the states that were stable in r²SCAN or might become so, and the hybrid hasn't tested any other charge. The valence-band top is the perfect cell's highest level, moved by r²SCAN's step from its k-point to the true top, and the gap of 3.8 eV is HSE06's by our DFT code.", "As the Fermi level rises through the gap, the defect's charge seems to go from +1 to −1. (+1/−1) isn't settled: at a charge of 0, the study in r²SCAN, with self-interaction taken out, traps its electron, and the hybrid binds it less than that study does, and by under 0.6 eV if at all, on a structure from that study. Whatever that state's energy, the charges +1 and −1 cross 3.06 eV above the valence-band top and 0.73 eV below the conduction-band bottom, so the donor level is at least that deep. The charge of −1 may not be stable at all, since the state at a charge of 0 may lie lower.", "Counting from the valence-band top, the study from r²SCAN+rVV10's energies, in the same gap, has (+1/0) at 2.66 eV; (0/−1) unsettled at 3.13 eV. That study's energy at a charge of 0 isn't plain r²SCAN's, whose self-interaction tends to spread a carrier. The trapped electron's energy is taken from its orbital, as calculated in the same structure without that carrier. Not all of that study's levels are settled.", "At a charge of +1, it has 5 Cl at 2.46 to 2.66 Å, where Ag had 5 Cl at 2.52 to 2.83 Å. At a charge of −1, it has 4 Cl at 2.72 to 3.02 Å and 2 Ag at 2.77 Å, where Ag had 5 Cl at 2.52 to 2.83 Å (of which 1 Cl is now 3.37 Å away), and lies 0.6 Å off the site, and one Cl atom has moved 1.1 Å away from the defect's site.", "With self-interaction taken out, the study in r²SCAN traps an electron 1.13 eV from the conduction-band bottom, at a charge of 0. Methods can differ by half an eV or more on such a carrier, even on one structure.", "These further numbers aren't settled. A state at a charge of 0 isn't counted, since a carrier is bound less than in r²SCAN with its self-interaction taken out. If it is counted, then by HSE06's own states, at +1, 0 and −1, the metastable (+1/0) lies 0.52 eV below the conduction-band bottom.", "HSE06 often makes so wide a gap too narrow, by a few tenths of an eV or, in the widest, by over 2 eV, so levels may lie further from one edge or both than is given, and one just inside the true gap may be missed."], "on_the_method": {"known_error": "Twenty donors' levels were 0.13 eV from measured ones on average, but the eight deeper than 0.1 eV were 0.3 off and the worst 1.2."}}, "run_times": {"this_property": ["Our DFT code, r²SCAN single point, 2 runs (8 atoms): 7 s (40 k-points) and 11 s (160 k-points) on 4 vCPUs (AMD EPYC).", "Our DFT code, r²SCAN single point with band energies, 4 runs (8 atoms, 40 k-points): from 6 s (bands at 10 k-points) to 14 s (bands at 76 k-points) on 4 vCPUs (AMD EPYC), summing to 37 s.", "Our DFT code, HSE06 single point with band energies (8 atoms, 48 k-points, bands at 1 k-point): 39 s on 16 vCPUs (Intel Xeon).", "Our DFT code, r²SCAN single point with band energies (8 atoms, 100 k-points, bands at 4 k-points): 12 s on 4 vCPUs (Intel Xeon).", "Our DFT code, r²SCAN DFPT Γ-point phonons, permittivity and Born charges with their ground state (8 atoms, 40 k-points, further k-points of its own for the field's response): 38 s on 16 vCPUs (Intel Xeon).", "pydefect, finite-size charge corrections, 18 runs: 2 to 3 s each on 4 vCPUs, summing to 45 s.", "Its runs, timed or not, include those on the perfect crystal, and the semilocal search for the defect's structures."]}}